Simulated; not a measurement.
{"defect": "a regular Si atom, as a place where a carrier may trap itself", "place": "2.3 Å into the amorphous SiO₂ from interface 3, the second interface of SiO₂ with HfO₂", "stack": "HfO₂/SiO₂ on Si(001) (model 2)", "series": ["regular sites of one stack as traps, in a stack of HfO₂/SiO₂ on Si(001) (model 2)"], "model": "The clean cell has 289 atoms and is 10.9 × 10.9 Å in the plane. It repeats 16 Å of Si, 6 Å of amorphous SiO₂, 11 Å of amorphous HfO₂ and 6 Å of amorphous SiO₂, with no vacuum. The cell is a periodic stack of 16 Å of Si(001), at its own r²SCAN lattice in the plane, and 11 Å of amorphous HfO₂, of about 9.3 g/cm³, with 6 Å of amorphous SiO₂ between them on each side. The channel's two faces have 24 Si–O and 4 Si–H bonds, and 2 Si–Si between their own atoms. The film has just enough oxygen to close every shell. The learned potentials NEP89 and PET-MAD melted the film and cooled it over about 160 ps, with restraints that kept the faces' chosen bonds, the layers and a small dipole, and kept it from crystallising. It was chosen from several such quenches for a clean gap and a weak field in the channel, in r²SCAN. r²SCAN made and undid 48 defects in it, to let it settle, and relaxed its atoms and its period. A real interface has many local structures, and this is only one model. The disorder of so small a cell leaves a built-in field of about 0.6 V/nm in the film, in HSE06, which shifts its levels with depth.", "method": "Plane-wave PAW DFT in our DFT code, with waves that fade out about a cutoff of 510 eV and end at 561, the one k-point (¼, ¼, ¼) and 0.01 eV of Gaussian smearing. The meta-GGA r²SCAN and the screened hybrid HSE06 each relaxed all the atoms, at a fixed lattice. The learned potential PET-MAD, which knows no charge, relaxed 40 starts near this site and proposed 8 forms. Rough neutral single points, and then the relaxed states' orbitals, suggested which charges could be stable with the Fermi level between about -1.6 and 2.7 eV on HSE06's scale below. No charge past ±4 was tried, nor past ±2 in a cell that differs from the clean one only by an O atom or an added H. r²SCAN relaxed the likeliest forms, and some that were built by rule, with the charge 0 or −1. In each charge that it held, it also relaxed any new form among the lowest two that another learned potential found from those forms and 32 or more distortions. That search had two rounds, whose starts and forms are counted together, repeats included. The second had more and other distortions, and handed up to twice as many forms to r²SCAN. HSE06 relaxed the lowest of them and further starts, with the charge 0 or −1. Each charge's lowest state was then solved again, in every functional, with a free spin and a search for lower electronic states. A charge counts only if it stays at the defect. Its periodic images are removed by this study's own solution of Komsa and Pasquarello's model, with a Gaussian charge and a fitted dipole between layers of calculated permittivity, lined up at the far atoms. As a check, HSE06 relaxed each state again in a cell of twice the area, without that search. A layer's band edges are calculated apart, in the same functional on a k-mesh, and lined up by the potential at its inner atoms. They are the bulk material's, and lack a thin layer's confinement, though a monolayer's are those of the lone sheet. A crystal's have r²SCAN's shift from spin–orbit coupling, which nothing else has, and a glass's lie in the tails of its bands. No energy has vibrations or temperature.", "known_errors": "Against 10 measured levels of dangling bonds at Si and SiC under SiO₂, HSE06 was 0.58 eV off on average (28% of the gap). That failed our check, as it did no better between like cases than predicting no change. On Si its +1/0 levels were on average 0.31 eV too low (28%), and its 0/−1 levels 0.13 eV too high (12%). On SiC those of a C adatom over a second-layer C, which may not be the measured centre, were 2.01 eV too high (62%). Against 46 measured levels of main-group defects in bulk crystals, placed in the middle of such stacks' channels, HSE06 gave a value for 43, and was 0.13 eV off on average (7% of the gap). That missed our marks, but beat predicting no change between like cases. Against 24 measured levels of transition metals placed likewise, HSE06 was 0.18 eV off on average (13% of the gap). That passed our check. Against 9 measured levels in insulators, which are less surely assigned, HSE06 gave a value for 7, and was 0.54 eV off on average (8% of the insulator's calculated gap), mostly too low. That missed our marks, but beat predicting no change between like cases. Against 36 measured valence offsets at insulators, HSE06 was 0.73 eV off on average (36% of their size), mostly too low. That missed our marks, but beat predicting no change between like cases. HSE06's isotropic hyperfine couplings were a median of 22% from 9 measured ones. That missed our marks, but beat predicting no change between like cases. This stack's HSE06 barrier for holes from Si into amorphous SiO₂, as a mean over its interfaces, is 0.63 eV (14%) under the median of 4 laboratories' measurements. This stack's HSE06 barrier for holes from amorphous HfO₂ into amorphous SiO₂, as a mean over its interfaces, is 0.32 eV (32%) under the median of 2 laboratories' measurements. This stack's HSE06 barrier for electrons from the valence edge of Si into amorphous SiO₂, as a mean over its interfaces, is 0.60 eV (14%) under the median of 2 laboratories' measurements. A 4×4 k-mesh moved r²SCAN's formation energies of seven defects by up to 0.03 eV (about 1%) in a stack on Si that is 12 Å wide, and a Si vacancy's by 0.18 eV (about 5%) in one of 11 Å. The search for forms had one round unless the method says two, and it can miss a lower one, above all in a glass. After one round, a harder search put some charge over 0.1 eV lower in r²SCAN in 18 of 70 random defects, by 0.55 eV on average (19% of those formation energies) and up to 1.3. After two, a third round did so in 8 of 50 others, by 0.47 eV on average (23% of those formation energies) and up to 1.0. A state with fewer than two unpaired electrons had our DFT code's light search for lower electronic states, and its standard one lowered none of 180 such states. In 139 defects, VASP's r²SCAN levels on the same structures differed by 0.02 eV on average (0.8% of the first layer's HSE06 gap).", "notes": ["The clean stack has this site as it stands, so the formation energies are only those of charging or reshaping it.", "None of the other charges that were tried gave HSE06 a deep level in that range. This cell can't show a shallow level.", "The defect may have further levels in its own layer's wider gap, since a charge whose orbital lies in the bands of Si can't be kept on it here."], "conventions": "Edges, levels and orbitals count from each functional's own valence edge of Si, where that layer comes nearest to the defect. A formation energy has the Fermi level there. Atoms keep their numbers in the clean stack. The near atoms' places count from the defect's centre, with z across the layers. Each is at its periodic image nearest that, so a bond may cross the cell's edge. An IAO charge is an atom's charge in our DFT code's intrinsic atomic orbitals.", "the_site_in_the_clean_stack_in_HSE06": {"atoms": [{"atom": "Si145", "bonds_angstrom": ["O 1.596", "O 1.615", "O 1.621", "O 1.645"], "bond_angles_degrees": [103.0, 104.6, 107.8, 108.0, 114.4, 119.3], "iao_charge": 1.82}]}, "band_edges_eV": {"HSE06": {"Si": {"valence": 0.0, "conduction": 1.13}, "amorphous HfO₂": {"valence": -2.75, "conduction": 2.81}, "amorphous SiO₂": {"valence": -3.63, "conduction": 3.84}}, "HISS": {"Si": {"valence": 0.0, "conduction": 1.41}, "amorphous HfO₂": {"valence": -3.12, "conduction": 3.23}, "amorphous SiO₂": {"valence": -4.14, "conduction": 4.41}}, "TASK": {"Si": {"valence": 0.0, "conduction": 1.0}, "amorphous HfO₂": {"valence": -2.51, "conduction": 2.81}, "amorphous SiO₂": {"valence": -3.4, "conduction": 5.1}}, "r²SCAN": {"Si": {"valence": 0.0, "conduction": 0.76}, "amorphous HfO₂": {"valence": -2.27, "conduction": 2.17}, "amorphous SiO₂": {"valence": -3.05, "conduction": 3.31}}, "G₀W₀ from HSE06, in the bulk crystal, on HSE06's scale, with no like correction to the defect's levels": {"known_error": "G₀W₀'s edges aren't shown to be better than the hybrids'. It has no vertex terms or vibrations, its gap of Si is 1.41 eV, or 26% over the 1.12 measured at room temperature, and a start from r²SCAN made seven crystals' gaps 6 to 15% narrower.", "Si": {"valence": -0.55, "conduction": 0.86}}}, "lowest held charges as the Fermi level rises through the gap of Si": {"HSE06": ["0"], "HISS": ["0"], "TASK": ["0"], "r²SCAN": ["0"]}, "charge_states": [{"charge": "0", "formation_energy_eV": {"HSE06": 0.0, "HISS": 0.0, "r²SCAN": 0.0}, "in_HSE06": {"net_spin_moment_mu_B": 0, "atoms": [{"atom": "Si145", "bonds_angstrom": {"O244": 1.596, "O266": 1.615, "O217": 1.621, "O120": 1.645}, "bond_angles_degrees": [103.0, 104.6, 107.8, 108.0, 114.4, 119.3], "iao_charge": 1.82, "iao_charge_in_the_clean_stack": 1.82}], "largest_move_of_a_host_atom_angstrom": {"within 5 Å": 0.0, "beyond": 0.01}, "included_correction_for_periodic_images_eV": 0.0, "near_atoms_angstrom": {"Si145": [0.0, 0.0, 0.0], "O244": [0.55, -0.05, -1.5], "O266": [-0.89, -1.28, 0.43], "O217": [-1.01, 1.26, 0.12], "O120": [1.29, -0.1, 1.01], "Si122": [1.9, -1.47, 1.66], "Si182": [-1.68, -2.5, -0.25], "Si222": [-2.37, 1.9, -0.51], "O159": [1.6, -2.73, 0.67], "Hf194": [1.52, -1.11, -2.85], "O187": [-1.91, -2.28, -1.82], "O113": [1.12, -1.75, 3.06], "O232": [-3.52, 0.8, -0.94], "O151": [0.74, 3.65, 0.54], "O264": [3.14, -1.41, -1.73], "O261": [-2.06, 2.7, -1.88], "O124": [-0.72, -3.82, -0.09]}}, "change of HSE06's formation energy in a cell of twice the area, eV": 0.0}], "charges_tried_and_not_held": {"HSE06": {"−1": "an electron lay in the stack's own empty states, wholly or in part"}, "r²SCAN": {"−1": "an electron lay in the stack's own empty states, wholly or in part"}}, "run_times": ["r²SCAN relaxation in our DFT code (289 atoms): 183 s on 16 vCPUs (AMD EPYC).", "search of the defect's forms with the learned potential PET-MAD, 2 runs (289 atoms): 193 to 393 s each on 16 vCPUs (AMD EPYC, Intel Xeon).", "r²SCAN single point with a search for lower states in our DFT code (289 atoms): 187 s on 32 vCPUs (AMD EPYC).", "r²SCAN rough single points on the proposed forms in our DFT code, 2 runs (289 atoms): 272 to 473 s each on 16 vCPUs (AMD EPYC 9755, Intel Xeon Platinum 8488C).", "r²SCAN relaxation in our DFT code, 3 runs (289 atoms): 12 to 38 s each on one H100.", "relaxations with a learned potential, and not DFT, 2 runs (289 atoms): 7 to 13 s each on one shared H100.", "r²SCAN single point with a search for lower states in our DFT code (289 atoms): 20 s on one H100.", "HSE06 relaxation in our DFT code (289 atoms): 627 s on 32 vCPUs (AMD EPYC).", "HSE06 single point with a search for lower states in our DFT code (289 atoms): 73 s on one H200.", "HSE06 relaxation in our DFT code, 3 runs (289 to 578 atoms): 27 to 107 s each on one H100.", "HSE06 single point with a search for lower states in our DFT code (289 atoms): 76 s on one H100.", "HISS single point with a search for lower states in our DFT code (289 atoms): 96 s on one H100.", "HISS single point with a search for lower states in our DFT code (289 atoms): 122 s on one H200.", "TASK single point with a search for lower states in our DFT code (289 atoms): 20 s on one H100.", "TASK single point with a search for lower states in our DFT code (289 atoms): 224 s on 32 vCPUs (AMD EPYC).", "HSE06 relaxation in our DFT code (578 atoms): 91 s on one H200."]}